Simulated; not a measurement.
{"formula": "Rb2Cr2TiSe6", "space_group": "C2/m", "property": "relaxed structure and formation energy", "method": {"name": "r²SCAN+rVV10", "program": "dft"}, "notes": ["A learned potential took the relaxation's first steps, and DFT finished it. No distortion of lower symmetry was looked for, except any that an order of spins or orbitals brings, so the crystal may be unstable against one.", "The hull is built from a list of measured and predicted phases of these elements, in the same method. Most of those were relaxed by a learned potential and then loosely by DFT, which in a few left the potential's cell as it was.", "In our tests the cohesive energies of 22 transition metals missed by 0.4 eV per atom on average, and a compound carries its elements' errors in proportion.", "A label such as Se1 counts that element's sites, in the structure's order.", "Our list of phases has no other structure of this formula, so none was compared.", "Without a U, the gap in r²SCAN+rVV10 of a compound with moments on an open d shell can be several times too narrow.", "r²SCAN+rVV10 can choose the wrong magnetic order, or give one to a crystal that really has none."], "caution": "Some of these results are doubtful; see the notes after them.", "values": {"formation_energy_eV_per_atom": -1.185, "energy_above_hull_meV_per_atom": 14, "cohesive_energy_eV_per_atom": 3.94, "band_gap_eV": 0.72, "gap_is_direct": false, "least_direct_gap_eV": 0.76, "density_g_per_cm3": 4.65, "volume_Å3_per_atom": 25.84, "magnetic_order": "ferromagnetic", "kind_of_order_is_decided_in_this_method": false, "net_moment_μB_per_formula_unit": 6.0, "dimensions_of_bonding": 3, "is_polar": false, "nearest_neighbours_Å": {"Cr–Se": 2.54, "Ti–Se": 2.56, "Rb–Se": 3.36}, "neighbours": {"Rb": "6 Se at 3.36 Å", "Cr": "6 Se (2 at 2.54, 2 at 2.55 and 2 at 2.56 Å) [CrSe₆ octahedron, angles 87 to 93°]", "Ti": "6 Se (4 at 2.56 and 2 at 2.59 Å) [TiSe₆ octahedron, angles 87 to 93°]", "Se1": "2 Cr at 2.55 Å, 1 Ti at 2.59 Å and 2 Rb at 3.36 Å", "Se2": "2 Cr at 2.54 and 2.56 Å, 1 Ti at 2.56 Å and 2 Rb at 3.36 Å"}, "shortest_distances_of_other_pairs_Å": {"Rb–Rb": 3.68, "Cr–Cr": 3.69, "Cr–Ti": 3.69}, "lowest_mixture_of_other_formulas": [{"formula": "RbCr5Se8", "space_group": "C2/m", "share_of_atoms": 0.509, "formation_energy_eV_per_atom": -0.96, "structure_is_from": "the Materials Project"}, {"formula": "Rb2TiSe3", "space_group": "C2/c", "share_of_atoms": 0.436, "formation_energy_eV_per_atom": -1.464, "structure_is_from": "Alexandria"}, {"formula": "TiSe2", "space_group": "P-3m1", "share_of_atoms": 0.054, "formation_energy_eV_per_atom": -1.304, "structure_is_from": "the Materials Project"}], "energy_above_that_mixture_meV_per_atom": 14}, "structure": {"cell": {"a": 6.401, "b": 11.102, "c": 8.275, "beta": 104.8}, "sites": [["Rb", "4g", 0, 0.1656, 0], ["Cr", "4h", 0, 0.3325, 0.5], ["Ti", "2c", 0, 0, 0.5], ["Se", "4i", 0.2802, 0, 0.3234], ["Se", "8j", 0.2275, 0.1663, 0.6764]], "relaxed_in": "r²SCAN+rVV10", "before_relaxation": {"source": "a calculated one from the Alexandria database", "space_group": "C2/m", "cell": {"a": 6.459, "b": 11.202, "c": 8.388, "beta": 104.68}, "sites": [["Rb", "4g", 0, 0.1656, 0], ["Cr", "4h", 0, 0.3325, 0.5], ["Ti", "2c", 0, 0, 0.5], ["Se", "4i", 0.2816, 0, 0.3259], ["Se", "8j", 0.2267, 0.1671, 0.6739]]}}, "notes_on_the_results": {"notes": ["Through its 6 Se, Cr shares edges with 3 Cr and 3 Ti. Through its 6 Se, Ti shares edges with 6 Cr. That count leaves out Rb.", "The formation energy is relative to bcc Rb, antiferromagnetic bcc Cr, ω-Ti (lower in r²SCAN+rVV10 than its usual form) and trigonal Se.", "The magnetic order is undecided, since the lowest states are too close to rank with confidence.", "The band gap runs from the top of the valence bands at Γ in the majority spin to the bottom of the conduction bands at the zone-boundary point k = (0.5, 0.5, −0.5) in the other. The least direct gap within one spin lies at Γ. Here k is in the reciprocal axes of the conventional cell."], "on_the_method": {"known_error": "On compounds with a large volume per atom in our tests, it missed measured formation enthalpies by 0.06 eV per atom and volumes by 1.7% on average. Its competing phases and elements may have used any of our builds. Put on one zero, their energies agreed within 0.13 meV per atom in nine of ten, but about one magnetic run in fifty ended in another state."}}, "run_times": {"relaxation_and_ground_state": ["The learned potential PET-OMat, first guess at the structure, which DFT may not use (11 atoms): 8 s on 4 vCPUs (AMD EPYC).", "r²SCAN+rVV10 single point, 2 runs (11 atoms): 10 s (40 k-points, spin-polarised) and 11 s (80 k-points, light settings) on 4 vCPUs (AMD EPYC).", "r²SCAN+rVV10 single point, 19 runs (spin-polarised): from 9 s (11 atoms, 80 k-points, light settings) to 37 s (22 atoms, 48 k-points, light settings) on 16 vCPUs, summing to 6.1 min.", "r²SCAN+rVV10 relaxation (11 atoms, 80 k-points, spin-polarised, 5 steps): 22 s on 16 vCPUs (Intel Xeon).", "r²SCAN+rVV10 single point with band energies, 2 runs (11 atoms, 144 k-points, spin-polarised): 21 s (bands at 43 k-points) and 43 s (bands at 166 k-points) on 16 vCPUs.", "Together these used 2.0 vCPU-hours."]}}